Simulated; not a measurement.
{"material": "Fd-3m TiW(111) [bcc (111)] on P6₃/mmc Ta₂GaC(0001)", "family": "joints between two conductors", "design": {"substrate": "Ta2GaC", "film": "TiW", "fit": 1}, "method": "One abrupt interface between two stoichiometric slabs in vacuum, at 0 K, with the film strained to the substrate. Indices are on the axes of each space group's standard setting. Each crystal was relaxed beforehand in r²SCAN+rVV10 in VASP. The learned potential PET-MAD ranked its faces and endings, and with D3 chose the arrangement, and but for magnetic metals and some other magnets set the film's thinning and inner displacements and each slab's far face, which DFT holds as they are. r²SCAN+rVV10 in our DFT code (PAW, 480 eV, dipole correction) relaxed up to 6 Å on each side of the interface, and the same atoms of each slab alone, for up to three pairs of endings. The values are those of the pair with the highest work of separation less the cost of its two cuts, which is the potential's less what the bare slabs gain in DFT.", "check_against_measurements": {"summary": "The works were compared with published values for 30 pairs. The 6 pairs of solid elements, whose values rest on estimated surface energies, were 0.27 J/m² off (root mean square), but the 24 of a metal on a carbide, nitride or boride, mostly measured as liquid drops and then raised by 28% (the median by which the solid metals' calculated surface energies exceed their liquids' measured surface tensions), were 1.3 J/m² too high on average, and their differences hardly beat predicting none (1.15 against 1.26 J/m²). The work functions of 41 faces, nearly all of elements, were 0.31 eV off, and 0.11 eV too low on average. Works between other compounds, and the distance, are unchecked. About a fifth of the library was added after this comparison: most of its magnets, ordered alloys and semimetals, every crystal of over 24 atoms, and those with Pr, Nd or a noble gas.", "properties": {"work of separation": {"bar": "missed, with an error in a change of 1.18 J/m², against a bar of 0.45 and 1.44 for predicting no change", "least_change_taken_as_resolved": "1.45 J/m²"}, "contact potential": {"bar": "missed, with an error in a change of 0.41 eV, against a bar of 0.30 and 0.82 for predicting no change", "least_change_taken_as_resolved": "0.45 eV"}}}, "warnings": ["Under this face, TiW's ordered cell has planes with unlike shares of Ti and W, where a random alloy's are alike. So its bare levels and the values belong to this ordering and ending, and needn't be the alloy's.", "TiW is a small ordered cell, which stands for a crystal whose mixed atoms are usually disordered.", "Nothing tests how far the two crystals would react in time, or whether this interface could be grown. Other faces, endings or oxygen contents can give very different values."], "substrate": {"formula": "Ta2GaC", "space_group": "P6_3/mmc", "lattice_lengths_A": [3.097, 3.097, 13.534], "face": "(0001)", "cells_in_the_ending": 1, "outer_planes_before_relaxing": "Ta, C at 1.2 Å, Ta at 2.5 Å", "on_the_relaxed_bare_face": "each element's outermost atom lies at a depth of 0.0 Å for Ta, 1.2 Å for C and 4.6 Å for Ga", "bare_work_function_eV": 5.08}, "film": {"formula": "TiW", "space_group": "Fd-3m", "lattice_lengths_A": [6.341, 6.341, 6.341], "face": "(111)", "cells_in_the_ending": 1, "outer_planes_before_relaxing": "W, W at 0.9 Å, Ti at 1.8 Å, Ti at 2.7 Å", "on_the_relaxed_bare_face": "each element's outermost atom lies at a depth of 0.0 Å for W and 1.3 Å for Ti", "note": "The lattice lengths are the unstrained crystal's, and the bare levels the strained film's.", "bare_work_function_eV": 4.5}, "fit": "4 cells of TiW(111) on 9 of Ta₂GaC(0001), with [01-1] along [11-20], in 74.7 Å² and 136 atoms; the film is strained by +3.6% and +3.6% in the plane and −3.7% along its normal", "values": {"work_of_separation_J_per_m2": 5.07, "shortest_distance_across_A": 2.52, "contact_potential_eV": -0.58}, "standard_errors": {}, "definitions": {"work_of_separation_J_per_m2": "The energy to part the interface into two relaxed slabs, with the film still strained.", "shortest_distance_across_A": "The shortest distance between an atom of the substrate and one of the film.", "contact_potential_eV": "The film's work function less the substrate's, on the bare faces that join."}, "search": ["the learned potential PET-MAD, with D3's dispersion, relaxed 96 placings of 6 pairs of endings, and has a work of separation of 5.36 J/m² for this one", "Ta₂GaC ends, before relaxing and in one cell of its face, in Ta, C at 1.2 Å, Ta at 2.5 Å", "TiW ends, before relaxing and in one cell of its face, in W, W at 0.9 Å, Ti at 1.8 Å, Ti at 2.7 Å", "TiW's indices are on its ordered cell's axes, and its (111) is the (111) face of its parent bcc"], "other_endings": ["in the same DFT with TiW ending in Ti, W at 0.9 Å, W at 1.8 Å, Ti at 2.7 Å, which ranks 0.63 J/m² behind: contact potential −1.68 eV and work of separation 4.35 J/m², with a bare work function of 3.39 eV for TiW and Ti–Ta nearest across (its joined cell's furthest atom, of Ti, moved 0.49 Å)", "in the same DFT with TiW ending in Ti, Ti at 0.9 Å, W at 1.8 Å, W at 2.7 Å, which ranks 0.84 J/m² behind: contact potential −1.73 eV and work of separation 4.22 J/m², with a bare work function of 3.35 eV for TiW and Ti–Ta nearest across (its joined cell's furthest atom, of Ti, moved 0.47 Å)"], "bonding": "shortest distance across 2.52 Å (W–Ta, the film's atom first); contacts within 1.17 times their covalent radii and 0.7 Å of both atoms' shortest: W–Ta 24.1 per nm² at 2.52–3.20 Å, Ti–Ta 8.0 per nm² at 3.39–3.47 Å", "structure": {"cell_A": [[9.29, 0.0, 0.0], [-4.645, 8.045, 0.0], [0.0, 0.0, 40.32]], "symbols": "Ga Ta C Ta Ga Ta C Ta Ga Ta C Ta Ga Ta C Ta Ga Ta C Ta Ga Ta C Ta Ga Ta C Ta Ga Ta C Ta Ga Ta C Ta Ga Ta C Ta Ga Ta C Ta Ga Ta C Ta Ga Ta C Ta Ga Ta C Ta Ga Ta C Ta Ga Ta C Ta Ga Ta C Ta Ga Ta C Ta Ti Ti W W Ti Ti W W Ti Ti W W Ti Ti W W Ti Ti W W Ti Ti W W Ti Ti W W Ti Ti W W Ti Ti W W Ti Ti W W Ti Ti W W Ti Ti W W Ti Ti W W Ti Ti W W Ti Ti W W Ti Ti W W", "substrate_atoms": 72, "positions_from_the_learned_potential_A": [[0.0, 1.79, 7.0], [1.55, 0.9, 9.13], [0.0, 0.0, 10.36], [0.0, 1.79, 11.62], [1.55, 0.89, 13.77], [-0.0, 1.74, 15.92], [0.0, 0.0, 17.28], [1.55, 0.94, 18.57], [-1.55, 4.47, 7.0], [0.0, 3.58, 9.13], [-1.55, 2.68, 10.36], [-1.55, 4.47, 11.62], [0.0, 3.58, 13.77], [-1.6, 4.5, 15.92], [7.74, 2.68, 17.11], [0.04, 3.6, 18.21], [-3.09, 7.15, 7.0], [-1.55, 6.26, 9.13], [-3.09, 5.37, 10.36], [-3.1, 7.16, 11.62], [-1.55, 6.26, 13.77], [-3.1, 7.16, 16.04], [-3.1, 5.37, 17.28], [-1.51, 6.24, 18.58], [3.1, 1.79, 7.0], [4.65, 0.9, 9.13], [3.1, 0.0, 10.36], [3.1, 1.79, 11.62], [4.64, 0.89, 13.77], [3.09, 1.74, 15.92], [3.09, 0.0, 17.28], [4.69, 0.92, 18.47], [1.55, 4.47, 7.0], [3.1, 3.58, 9.13], [1.55, 2.68, 10.36], [1.55, 4.47, 11.62], [3.1, 3.58, 13.77], [1.55, 4.47, 15.85], [1.55, 2.61, 17.1], [3.05, 3.6, 18.21], [0.0, 7.15, 7.0], [1.55, 6.26, 9.13], [0.0, 5.37, 10.36], [0.0, 7.16, 11.62], [1.55, 6.26, 13.77], [-0.05, 7.18, 15.92], [-0.06, 5.4, 17.1], [1.55, 6.21, 18.21], [6.2, 1.79, 7.0], [7.74, 0.9, 9.13], [6.2, 0.0, 10.36], [6.19, 1.79, 11.62], [7.74, 0.89, 13.77], [6.19, 1.79, 15.93], [6.19, 0.01, 17.11], [7.7, 0.92, 18.47], [4.65, 4.47, 7.0], [6.19, 3.58, 9.13], [4.65, 2.68, 10.36], [4.64, 4.47, 11.62], [6.19, 3.58, 13.77], [4.69, 4.5, 15.92], [4.65, 2.68, 17.11], [6.19, 3.53, 18.47], [3.1, 7.15, 7.0], [4.65, 6.26, 9.13], [3.1, 5.37, 10.36], [3.1, 7.16, 11.62], [4.64, 6.26, 13.77], [3.14, 7.18, 15.92], [3.16, 5.4, 17.1], [4.61, 6.24, 18.58], [1.54, 7.17, 33.32], [-0.78, 5.83, 32.44], [1.54, 4.49, 31.74], [1.54, 7.17, 30.82], [-0.78, 5.82, 29.89], [1.54, 4.48, 29.04], [1.54, 7.16, 28.15], [-0.78, 5.82, 27.27], [1.54, 4.48, 26.39], [1.54, 7.16, 25.5], [-0.77, 5.81, 24.61], [1.54, 4.48, 23.72], [1.54, 7.19, 22.91], [-0.76, 5.81, 21.84], [1.54, 4.48, 20.94], [1.54, 7.2, 20.53], [-0.78, 3.15, 33.32], [6.19, 1.81, 32.44], [8.51, 0.47, 31.74], [-0.78, 3.14, 30.82], [6.19, 1.8, 29.89], [8.51, 0.46, 29.04], [-0.78, 3.14, 28.15], [6.19, 1.8, 27.27], [8.51, 0.46, 26.39], [-0.78, 3.14, 25.5], [6.19, 1.8, 24.59], [8.5, 0.46, 23.76], [-0.8, 3.13, 22.91], [6.19, 1.8, 21.51], [8.55, 0.44, 21.11], [-0.81, 3.12, 20.53], [-3.1, 7.17, 33.32], [3.86, 5.83, 32.44], [6.19, 4.49, 31.74], [-3.1, 7.17, 30.82], [3.87, 5.82, 29.89], [6.19, 4.48, 29.04], [-3.1, 7.16, 28.15], [3.86, 5.82, 27.27], [6.19, 4.48, 26.39], [-3.1, 7.16, 25.5], [3.85, 5.81, 24.61], [6.18, 4.47, 23.75], [-3.1, 7.16, 23.01], [3.85, 5.81, 21.84], [6.19, 4.52, 21.11], [-3.1, 7.16, 20.6], [3.86, 3.15, 33.32], [1.54, 1.81, 32.44], [3.87, 0.47, 31.74], [3.86, 3.14, 30.82], [1.54, 1.8, 29.89], [3.86, 0.46, 29.04], [3.86, 3.14, 28.15], [1.54, 1.8, 27.27], [3.86, 0.46, 26.39], [3.86, 3.14, 25.5], [1.54, 1.81, 24.61], [3.87, 0.46, 23.76], [3.88, 3.13, 22.91], [1.54, 1.82, 21.84], [3.83, 0.44, 21.11], [3.9, 3.12, 20.53]], "relaxed_positions_A": [[0.0, 1.79, 7.0], [1.55, 0.9, 9.13], [0.0, 0.0, 10.36], [0.0, 1.79, 11.62], [1.55, 0.89, 13.77], [-0.01, 1.75, 15.93], [-0.0, 0.0, 17.28], [1.55, 0.91, 18.54], [-1.55, 4.47, 7.0], [0.0, 3.58, 9.13], [-1.55, 2.68, 10.36], [-1.55, 4.47, 11.62], [0.0, 3.58, 13.77], [-1.6, 4.5, 15.93], [7.74, 2.69, 17.13], [0.05, 3.6, 18.24], [-3.09, 7.15, 7.0], [-1.55, 6.26, 9.13], [-3.09, 5.37, 10.36], [-3.1, 7.16, 11.62], [-1.55, 6.26, 13.77], [-3.1, 7.16, 16.03], [-3.1, 5.36, 17.28], [-1.52, 6.24, 18.56], [3.1, 1.79, 7.0], [4.65, 0.9, 9.13], [3.1, 0.0, 10.36], [3.1, 1.79, 11.62], [4.64, 0.89, 13.77], [3.09, 1.75, 15.93], [3.1, 0.0, 17.28], [4.69, 0.92, 18.47], [1.55, 4.47, 7.0], [3.1, 3.58, 9.13], [1.55, 2.68, 10.36], [1.55, 4.47, 11.62], [3.1, 3.58, 13.77], [1.54, 4.47, 15.86], [1.55, 2.63, 17.12], [3.06, 3.6, 18.24], [0.0, 7.15, 7.0], [1.55, 6.26, 9.13], [0.0, 5.37, 10.36], [0.0, 7.16, 11.62], [1.55, 6.26, 13.77], [-0.05, 7.18, 15.93], [-0.05, 5.4, 17.12], [1.55, 6.21, 18.24], [6.2, 1.79, 7.0], [7.74, 0.9, 9.13], [6.2, 0.0, 10.36], [6.19, 1.79, 11.62], [7.74, 0.89, 13.77], [6.19, 1.79, 15.94], [6.19, 0.0, 17.13], [7.7, 0.92, 18.48], [4.65, 4.47, 7.0], [6.19, 3.58, 9.13], [4.65, 2.68, 10.36], [4.64, 4.47, 11.62], [6.19, 3.58, 13.77], [4.67, 4.49, 15.93], [4.65, 2.68, 17.14], [6.2, 3.53, 18.47], [3.1, 7.15, 7.0], [4.65, 6.26, 9.13], [3.1, 5.37, 10.36], [3.1, 7.16, 11.62], [4.64, 6.26, 13.77], [3.13, 7.18, 15.93], [3.15, 5.4, 17.12], [4.63, 6.25, 18.54], [1.52, 7.18, 33.3], [-0.8, 5.84, 32.42], [1.52, 4.5, 31.73], [1.52, 7.18, 30.81], [-0.8, 5.83, 29.88], [1.52, 4.49, 29.02], [1.52, 7.17, 28.14], [-0.8, 5.83, 27.26], [1.52, 4.49, 26.38], [1.52, 7.17, 25.49], [-0.77, 5.81, 24.58], [1.53, 4.49, 23.71], [1.54, 7.18, 22.95], [-0.74, 5.8, 21.83], [1.53, 4.49, 20.91], [1.54, 7.22, 20.56], [-0.8, 3.16, 33.3], [6.16, 1.82, 32.42], [8.49, 0.48, 31.73], [-0.8, 3.15, 30.81], [6.16, 1.81, 29.88], [8.49, 0.47, 29.02], [-0.8, 3.15, 28.14], [6.16, 1.81, 27.26], [8.49, 0.47, 26.38], [-0.8, 3.15, 25.49], [6.17, 1.8, 24.57], [8.49, 0.46, 23.75], [-0.8, 3.13, 22.95], [6.19, 1.79, 21.47], [8.56, 0.43, 21.11], [-0.83, 3.1, 20.56], [-3.13, 7.18, 33.3], [3.84, 5.84, 32.42], [6.17, 4.5, 31.73], [-3.13, 7.18, 30.81], [3.84, 5.83, 29.88], [6.16, 4.49, 29.02], [-3.13, 7.17, 28.14], [3.84, 5.83, 27.26], [6.16, 4.49, 26.38], [-3.13, 7.17, 25.49], [3.83, 5.81, 24.58], [6.18, 4.47, 23.75], [-3.1, 7.16, 23.05], [3.84, 5.8, 21.81], [6.19, 4.53, 21.12], [-3.09, 7.15, 20.61], [3.84, 3.16, 33.3], [1.52, 1.82, 32.42], [3.84, 0.48, 31.73], [3.84, 3.15, 30.81], [1.52, 1.81, 29.88], [3.84, 0.47, 29.02], [3.84, 3.15, 28.14], [1.52, 1.81, 27.26], [3.84, 0.47, 26.38], [3.84, 3.15, 25.49], [1.53, 1.83, 24.58], [3.87, 0.47, 23.75], [3.86, 3.14, 22.93], [1.54, 1.83, 21.81], [3.82, 0.43, 21.12], [3.92, 3.1, 20.56]], "largest_force_eV_per_A": 0.073}, "run_times": ["structure search with the learned potential PET-MAD and D3 (136 atoms): 571 s on 16 vCPUs (AMD EPYC).", "r²SCAN+rVV10 relaxation of a slab in our DFT code, 7 runs (64 to 136 atoms): 41 to 1,702 s each on 16 vCPUs (AMD EPYC, Intel Xeon).", "r²SCAN+rVV10 single point of a slab in our DFT code, 7 runs (64 to 136 atoms): 50 to 436 s each on 16 vCPUs (AMD EPYC, Intel Xeon)."]}